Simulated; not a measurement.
{"formula": "Co2ZnIn5", "space_group": "P4_2/m", "property": "magnetic ordering temperature, exchange couplings and magnons", "method": {"name": "r²SCAN linear response, with a classical Monte Carlo", "program": "The DFT code and UppASD 6.0.2"}, "notes": ["The spins are turned slightly, with all the electrons free to relax, and the energy is mapped on E = −Σ J e·e over pairs of unit vectors, so a positive J favours parallel spins.", "The Curie–Weiss temperature is much rougher than an ordering temperature, and can have the wrong sign where couplings compete.", "A coupling's neighbours are the number of such pairs that an atom of its first site has, on average.", "The remaining notes are on the crystal's structure and ground state.", "r²SCAN can give a metal moments that are too large, or that the real one lacks, and can choose the wrong order."], "caution": "Some of these results are doubtful; see the notes after them.", "values": {"curie_temperature_K": 136, "mean_field_temperature_K": 160, "curie_weiss_temperature_K": 160, "model_keeps_the_order": true, "magnon_bandwidth_meV": 227, "spin_wave_stiffness_meV_Å2": 1070, "exchange_stiffness_pJ_per_m": 2.7, "mean_spins_with_what_they_induce_μB": {"Co": 0.5}, "chief_couplings": [{"pair": "Co–Co", "distance_Å": 2.87, "neighbours": 1, "J_meV": 7.41}, {"pair": "Co–Co", "distance_Å": 5.02, "neighbours": 8, "J_meV": 2.56}, {"pair": "Co–Co", "distance_Å": 5.1, "neighbours": 1, "J_meV": 0.53}, {"pair": "Co–Co", "distance_Å": 6.6, "neighbours": 1, "J_meV": 3.63}, {"pair": "Co–Co", "distance_Å": 7.23, "neighbours": 4, "J_meV": 0.31}, {"pair": "Co–Co", "distance_Å": 7.23, "neighbours": 4, "J_meV": 0.2}, {"pair": "Co–Co", "distance_Å": 8.65, "neighbours": 4, "J_meV": 0.38}, {"pair": "Co–Co", "distance_Å": 9.68, "neighbours": 8, "J_meV": 0.27}]}, "structure": {"cell": {"a": 6.693, "c": 7}, "sites": [["Co", "4j", 0.1509, 0.3481, 0], ["Zn", "2a", 0, 0, 0], ["In", "2b", 0.5, 0.5, 0], ["In", "8k", 0.1459, 0.6728, 0.2396]], "relaxed_in": "r²SCAN", "starting_structure": "a calculated one from the Open Quantum Materials Database"}, "ground_state": {"method": "r²SCAN", "program": "dft", "energy_above_hull_meV_per_atom": 0, "magnetic_order": "ferromagnetic"}, "notes_on_the_results": {"notes": ["In this calculation it is a metal.", "All of one atom's couplings add up to: Co +41.4 meV. The model fades them out between 12 and 24 Å, and each sum is of the faded ones, though the chief couplings are given whole.", "In the model this order is stable against every small turn, so no spiral, canting or other order lies lower.", "Moments this small change their size as they turn, which the model leaves out, so the temperatures may be wrong by a factor of two or more.", "The magnons are from linear spin-wave theory without anisotropy. Their stiffness is the geometric mean of three principal values that run from 970 to 1300 meV Å². The higher magnons would be broadened by the electrons' spin flips. The model holds these small moments at a fixed size, so its magnons may be far off.", "The response is on a k-mesh of 384 points, with a smearing of 0.1 eV.", "A metal's distant couplings converge slowly. In our test on 142 metals of up to 16 atoms, by the force theorem, a k-mesh 1.5 times as fine, with the couplings faded out by 36 Å, changed the mean-field temperature by a median 1%. It changed those stiffnesses and magnon speeds that we would give as values by a median 3%, and one in ten by over 14%, and it reversed the order's stability against small turns in 9 of the metals."]}, "run_times": {"this_property": ["r²SCAN single point (16 atoms, 48 k-points, spin-polarised, light settings): 25 s on 4 vCPUs (AMD EPYC).", "r²SCAN single point with exchange couplings (16 atoms, 384 k-points, spin-polarised): 11 min on 16 vCPUs (Intel Xeon).", "UppASD, classical Heisenberg Monte Carlo temperature scan with the model's ground state and spin waves (4 spins and 1,458 couplings per cell, supercells of some thousands of spins): 4.2 min on 2 vCPUs (AMD EPYC).", "Together these used 3.0 vCPU-hours."]}}